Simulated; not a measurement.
{"film": "amorphous Ga–Zn oxide (Ga:Zn = 2:1)", "defect": "one H in an oxygen vacancy", "method": "Plane-wave PAW DFT in VASP 6.6.1, with the potentials In_d, Ga_d_GW, Zn, O and H, at 450 eV, in a periodic amorphous cell of about 72 metal atoms, made self-consistent at the one k-point (¼, ¼, ¼). Each run begins with a rough one in PBEsol, which in a charged cell gives a BRMIX warning, as it starts from neutral atoms. Every run is a single point at a structure that r²SCAN relaxed in our DFT code, in a cell that a learned potential had quenched. A defect's structure is a minimum from a search about one site. It needn't be the lowest there, nor its charge the stable one. The cell has one defect for about 100 O, and a uniform background cancels any charge. Its O are matched to the perfect film's by the least movement, which also names any vacant site, and a distance from the defect is from the nearest of that site and its H. r²SCAN and LAK are meta-GGAs, and HSE06 is a screened hybrid. A shift is a core electron's binding energy, as XPS sees it, less its element's mean in the perfect cell. An initial-state shift has no hole, and is that of the depth of r²SCAN's 1s level, for the metals too. A shift with the hole comes from the cost in total energy of taking an electron from one atom's O 1s, In 3d, Ga 2p or Zn 2p shell and out of the cell, while the valence electrons relax, without spin, and the atoms and the other core electrons are held. That cost less the 1s level's depth is set against its mean over eight O, or two atoms of that metal, drawn at random from the perfect cell, and the difference is added to the initial-state shift. A defect's cell is aligned with the perfect one on the levels of the half of the atoms that lie furthest from the defect. The atoms described are any hydroxyl's O, the nearest metal to any H on metal and, where electrons are trapped, the nearby metal or pair of metals whose spheres gain most s electrons in r²SCAN. Beside an H, those must also match the metals that hold the electrons in our DFT code. If that leaves no O or no metal, the most changed one is added, which is that within 4 Å whose 1s level the defect moves most, up or down. In, Ga and Zn count as bonded to O within 2.65, 2.35 and 2.5 Å, and to H within 2.45, 2.2 and 2.25, and H to O within 1.3.", "film's_making": "The film is modelled by 8 cubic, periodic and stoichiometric cells of 168 atoms, with no surface and no hydrogen of their own. A learned potential cooled each from a melt, at 10 K/ps from 1,900 to 700 K, at no pressure. r²SCAN relaxed the cells to zero pressure, though a cube keeps a shear stress of about 1 GPa, and aged them: it put a vacancy (neutral, and +2) or a proton at each O, or a hydride beside each metal atom, relaxed, undid that and relaxed again, and kept any form that was over 0.04 eV lower with no O–O or metal–metal bond. A wider search can still find lower ones. A sputtered or ALD film isn't made so, and its structure may differ.", "known_errors": "An initial-state shift can have the wrong sign beside a defect: in our first 450 or so defects, r²SCAN's hole added 0.4 to 1.0 eV at a hydroxyl, and took 0.3 to 1.0 eV from a metal with trapped electrons, 0.2 ± 0.1 from a hydride's metal and 0.1 ± 0.2 from an O beside a vacancy. Beside a charged defect that was alone, with no free carriers, the shifts would be roughly 0.2 eV higher for each positive charge and lower for each negative one, which can be 100% of them, and that isn't added. The few drawn atoms leave the zero of the shifts with a hole unsure by about 0.04 eV, or 8% of a shift of 0.5 eV. In five defects' cells, a cutoff of 600 eV or four k-points moved r²SCAN's shifts by at most 0.01 eV, or 2% of their mean size. Between gases, such shifts were within about 5% of those of PySCF with all electrons, though each metal had only two or three gases. No larger cell was tried, and no second code has repeated a film.", "lab_check": "Against hydroxyls' measured O 1s shifts in eight crystalline hydroxides and oxyhydroxides, r²SCAN's were 14% (0.16 eV) off on average, mostly too small, which passes our bar of 25%. LAK's and HSE06's were 12% off. In amorphous InGaZnO₄, ZnGa₂O₄ and ZnAl₂O₄, seven separations of O 1s from a metal's line, less the same in that metal's own oxide, were 92% (0.23 eV) off in r²SCAN, which misses that bar, though the sources themselves scatter by 0.1 to 0.3 eV. The shifts of metal–metal bonds in GaSe and InSe had the right sign and were 33% too small, but are too few for a test. No shift at a vacancy or a hydride was checked.", "series": "XPS shifts: single H atoms in oxygen vacancies in amorphous Ga–Zn oxide (Ga:Zn = 2:1)", "cell": {"name": "cell 1, site 96", "atoms_with_no_defect": "Ga48 Zn24 O96", "side_Å": 12.83, "film's_density_g/cm³": 5.08}, "charge": "+1", "hydrogen_is": "H on metal", "metals_about_the_vacant_site_in_the_perfect_film": "Ga2Zn", "atoms_within_4_Å_of_the_defect_or_described_below,_by_their_numbers_in_this_cell,_xyz_in_Å": "the vacant site: 0.20 0.15 0.13; H 167: 0.00 0.00 0.00; Ga 17: -0.54 -0.51 -1.40; Zn 53: -0.01 2.27 0.59; O 76: -2.33 -0.59 1.06; O 141: -0.37 1.47 2.40; O 153: 1.08 -0.80 -2.40; Ga 12: -1.23 -0.22 2.47; O 79: 2.80 1.06 -0.69; O 103: -1.11 0.90 -2.50; O 158: 0.52 2.73 -1.19; O 121: -1.67 -1.97 -1.46; Ga 3: 2.72 -0.61 -1.53; O 128: 2.25 0.53 2.46; O 102: -0.26 -1.78 2.68; Ga 44: 3.09 1.46 1.08; Ga 26: -2.55 -2.20 0.19; O 93: -1.82 2.96 -0.12; O 123: 2.87 -2.04 -0.35; Ga 25: -1.49 2.66 -1.91; Zn 70: 0.63 0.89 -3.54; Ga 4: 2.25 2.65 -1.70; O 101: 2.55 3.21 1.14", "atoms": [{"line": "O 1s of atom 141", "is": "the most changed O within 4 Å", "neighbours_(and_how_many_O_each_metal_has)": "Ga at 1.90 Å (4 O), Ga at 1.92 Å (4 O), Zn at 2.02 Å (4 O), Zn at 2.23 Å (5 O)", "from_the_defect_Å": 2.69, "in_the_perfect_film": "Ga at 1.88 Å (4 O), Ga at 1.89 Å (4 O), Zn at 2.13 Å (5 O)", "moved_from_there_Å": 0.15, "initial-state_shift_in_r²SCAN_eV": 0.99, "of_which_the_change_from_the_perfect_film_eV": 0.57, "shift_with_the_hole_eV": {"r²SCAN": 0.75, "LAK": 0.75, "HSE06": 0.79}}, {"line": "Ga 2p of atom 17", "is": "the nearest metal to an H on metal", "neighbours": "O at 1.85, 1.87 and 1.92 Å; H at 1.58 Å; nearest metal Zn at 2.81 Å", "from_the_defect_Å": 1.58, "in_the_perfect_film": "O at 1.83, 1.86, 1.87 and 1.92 Å; nearest metal Zn at 2.77 Å", "moved_from_there_Å": 0.08, "initial-state_shift_in_r²SCAN_eV": 0.06, "of_which_the_change_from_the_perfect_film_eV": -0.07, "shift_with_the_hole_eV": {"r²SCAN": -0.11, "LAK": -0.09, "HSE06": -0.11}}], "other_atoms_within_4_Å": {"columns": "the atom (and its neighbours), its distance from the defect in Å, its initial-state shift in r²SCAN, and the change in that from the perfect film, in eV", "rows": ["Zn 53 (4 O) 2.19 0.67 0.36", "O 76 (Ga2Zn) 2.62 0.18 0.17", "O 153 (Ga2Zn2) 2.75 0.41 -0.23", "Ga 12 (4 O) 2.77 0.88 0.67", "O 79 (Ga3) 2.88 0.68 -0.05", "O 103 (Ga2Zn, was Ga2Zn2) 2.88 -0.14 -0.06", "O 158 (Ga2Zn, was Ga2Zn2) 2.92 -0.59 -0.17", "O 121 (Ga2Zn) 2.97 0.00 -0.12", "Ga 3 (4 O) 3.11 0.22 -0.15", "O 128 (Ga2Zn) 3.13 0.21 -0.03", "O 102 (Ga3) 3.23 0.80 0.30", "Ga 44 (4 O) 3.31 0.32 -0.25", "Ga 26 (4 O) 3.37 -0.21 0.00", "O 93 (Ga2Zn) 3.47 -0.35 -0.36", "O 123 (Ga3) 3.48 0.81 -0.10", "Ga 25 (5 O) 3.59 -0.18 -0.27", "Zn 70 (5 O) 3.71 0.19 -0.09", "Ga 4 (4 O) 3.72 -0.04 -0.26", "O 101 (Ga3, was Ga2Zn) 4.00 0.40 -0.48"]}, "initial-state_shifts_in_r²SCAN_of_the_cell's_95_O": {"mean_change_from_the_perfect_film_of_the_12_within_4_Å_eV": -0.05, "greatest_eV": {"here": 1.16, "at_the_same_sites_in_the_perfect_film": 0.99}, "number_over_+0.8_eV": {"here": 6, "at_the_same_sites_in_the_perfect_film": 5}}, "rough_addition_to_the_shifts_beside_the_defect_if_it_were_alone,_with_no_background_or_free_carriers,_as_a_point_charge_in_the_film's_calculated_static_permittivity_eV": 0.25, "mean_seconds_for_one_hole_on_16_vCPUs,_with_the_last_two_starting_from_r²SCAN's_orbitals": {"the start in PBEsol": 318, "r²SCAN": 349, "LAK": 410, "HSE06": 3103}, "run_times": ["r²SCAN ground state, with core levels and field gradients, in VASP, 2 runs (168 atoms): 550 to 770 s each on 16 vCPUs (AMD EPYC, Intel Xeon).", "single points with a core hole in r²SCAN, then LAK, then HSE06, in VASP, 2 runs (168 atoms): 3,155 to 5,212 s each on 16 vCPUs (AMD EPYC, Intel Xeon).", "LAK ground state, with core levels and field gradients, in VASP (168 atoms): 921 s on 16 vCPUs (AMD EPYC).", "HSE06 ground state, with core levels and field gradients, in VASP (168 atoms): 2,807 s on 16 vCPUs (AMD EPYC)."]}